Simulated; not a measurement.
{"formula": "C10H15NO2S", "space_group": "P2_1", "property": "band gap", "method": {"name": "HSE06, without phonons or spin–orbit coupling, but for the values that name the coupling", "program": "dft", "known_error": "In our tests on crystals of molecules or rare-gas atoms, HSE06's gap was 2 to 4.6 eV narrower than our G₀W₀'s and 3.8 narrower than one measured band gap, though 0.3 above one edge of absorption."}, "notes": ["HSE06's band edges were sought on its k-mesh, at points where the ground state's bands lie at or near their edges, and where its own levels pointed to a narrower gap. So a place that symmetry doesn't fix is usually taken from those bands, and is only rough.", "Coordinates of k are in the reciprocal axes of the conventional cell."], "structure": {"cell": {"a": 7.867, "b": 7.268, "c": 8.736, "beta": 94.41}, "sites": [["C", "2a", 0.0147, -0.008, 0.2838], ["C", "2a", 0.1021, 0.5313, 0.8631], ["C", "2a", 0.1113, 0.5, 0.5971], ["C", "2a", 0.1485, 0.7369, 0.8577], ["C", "2a", 0.2555, 0.226, 0.808], ["C", "2a", 0.272, 0.4341, 0.8294], ["C", "2a", 0.2699, 0.7457, 0.7265], ["C", "2a", 0.2841, 0.5411, 0.6763], ["C", "2a", 0.4222, 0.4727, 0.9454], ["C", "2a", 0.414, 0.4935, 0.5643], ["H", "2a", 0.0489, 0.4876, 0.9687], ["H", "2a", 0.0352, 0.8213, 0.8324], ["H", "2a", 0.0746, 0.8563, 0.2845], ["H", "2a", 0.117, 0.0926, 0.3047], ["H", "2a", 0.1583, 0.1843, 0.7187], ["H", "2a", 0.2112, 0.7833, 0.9666], ["H", "2a", 0.2236, 0.1627, 0.9157], ["H", "2a", 0.2203, 0.8327, 0.6313], ["H", "2a", 0.3773, 0.1673, 0.7799], ["H", "2a", 0.4024, 0.404, 0.0536], ["H", "2a", 0.3966, 0.7953, 0.7655], ["H", "2a", 0.4411, 0.6183, 0.9698], ["H", "2a", 0.4706, 0.358, 0.5855], ["H", "2a", 0.5146, 0.595, 0.5558], ["H", "2a", 0.4606, 0.9192, 0.0979], ["O", "2a", 0.3004, 0.6527, 0.2976], ["O", "2a", 0.3125, 0.3137, 0.3021], ["N", "2a", 0.0921, 0.4735, 0.4517], ["S", "2a", 0.2856, 0.4837, 0.3825]], "relaxed_in": "r²SCAN+rVV10", "starting_structure": "a measured one from the Crystallography Open Database"}, "values": {"band_gap_eV": 6.14, "gap_type": "indirect, but nearly direct", "valence_top_at": "zone-boundary point k = (0.5, 0, −0.5)", "conduction_bottom_at": "near k = (0, 0.21, 0)", "least_direct_gap_eV": 6.16, "least_direct_gap_at": "zone-boundary point k = (0.5, 0.5, −0.5)", "band_gap_with_spin_orbit_eV": 6.14}, "ground_state": {"method": "r²SCAN+rVV10", "program": "dft", "energy_above_hull_meV_per_atom": 166, "band_gap_eV": 4.98, "magnetic_order": "none"}, "notes_on_the_results": {"notes": ["Spin–orbit coupling doesn't change the gap in r²SCAN on this structure, and so is taken not to change HSE06's.", "The remaining notes are on the crystal's structure and ground state.", "Its volume ends 8% smaller and its cell's b ends 6% shorter than in the measured structure from which it began. The calculation leaves out thermal and zero-point expansion."]}, "run_times": {"this_property": ["HSE06 single point with band energies (58 atoms, 12 k-points, bands at 8 k-points): 70 s on 16 vCPUs (Intel Xeon).", "r²SCAN single point, 2 runs (58 atoms): 10 s (24 k-points) and 24 s (80 k-points) on 16 vCPUs (Intel Xeon).", "r²SCAN single point with band energies, 3 runs (58 atoms, 24 k-points): from 21 s (bands at 71 k-points) to 35 s (bands at 51 k-points) on 16 vCPUs, summing to 85 s.", "r²SCAN+SOC single point with band energies (58 atoms, 24 k-points, with a search for the band edges over many further k-points): 81 s on 16 vCPUs (AMD EPYC).", "Together these used 72 vCPU-minutes.", "Of these, the runs added for a study of the band edges with spin–orbit coupling (methods run: r²SCAN, r²SCAN+SOC) used 53 vCPU-minutes.", "A calculation may also rest on runs that weren't added for it."]}}